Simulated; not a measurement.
{"material": "monolayer PtTe₂ on TaSe₂", "family": "contacts to monolayer semiconductors", "design": {"channel": "1T-PtTe2", "contact": "TaSe2", "face": null}, "system": "monolayer PtTe₂ on TaSe₂", "channel": "PtTe₂", "contact": "TaSe₂", "contact_structure": "2H", "contact_face": "(0001)", "method": "One unstrained sheet on a slab of the contact, relaxed in r²SCAN+rVV10 by our DFT code, with 0.1 eV of Gaussian smearing, from a structure that the learned potential PET-MAD had chosen and relaxed. The free sheet's HSE06 band edges, with spin–orbit shifts from r²SCAN in VASP, are placed by the electrostatic potential at the sheet's innermost atoms. The values are the cells' weighted mean.", "check_against_measurements": {"summary": "Against published spectra of 18 monolayers on clean conductors (such as those of Bruix et al.), hole barriers were 0.20 eV off (root mean square, and 0.64 at worst), and the change from one channel to another 0.13 eV off, while three monolayer transistors' electron barriers (Xing et al. and Liu et al.) were 0.16 to 0.63 eV under the calculated ones. The change from one contact to another is much less sure: in those spectra it was 0.23 eV off, no better than predicting no change (0.20), and in devices, mostly of thicker flakes that were calculated as one sheet, it was 0.34 eV off against 0.42, a gain that rests on one laboratory's series, with only 5 of 14 large calculated changes measured at half their size or more. One more measured contact gave no result, as its relaxation didn't settle. A later comparison, with one spectrum each of MoSSe, WSSe, PtTe₂, phosphorene, arsenene and PbI₂ (such as that of Sakano et al.), was worse: their hole barriers were 0.38 eV off (0.73 for phosphorene), and a change of channel 0.41 eV, against 0.73 for predicting none. Beyond those, only the dichalcogenides of Mo and W, PtSe₂, InSe and GaSe were compared. The other properties, the metallic compounds and most of the other contacts weren't.", "properties": {"electron barrier": {"bar": "missed, with an error of 0.23 eV in a change of contact in spectra, against 0.20 for predicting no change, though it met the bar in devices and, over all the spectra, for a change of channel", "least_change_taken_as_resolved": "0.45 eV"}, "hole barrier": {"bar": "missed, with an error of 0.23 eV in a change of contact in spectra, against 0.20 for predicting no change, though it met the bar in devices and, over all the spectra, for a change of channel", "least_change_taken_as_resolved": "0.45 eV"}}, "failed": {"a barrier's change between two contacts, against spectra": "an error in a change of 0.23 eV, against a bar of 0.40 and 0.20 for predicting no change, though it beat that against devices"}}, "limits": "This is an ideal, clean and static contact to an undoped sheet, unlike a metal that is evaporated straight onto one. The free sheet's edges are moved rigidly, which leaves out the contact's screening of the gap and the mixing of their states. Barriers read from transistors can be far lower. Only pure Fe, Co and Ni have spin, and no charge density wave is looked for, though a contact's free top layer can relax into one. The sheet can shift one thin slab's work function by up to about 0.3 eV.", "caution": "Some of these results are doubtful; see the notes after them.", "definitions": "The electron barrier is the sheet's conduction edge less the Fermi level, and the hole barrier the Fermi level less its valence edge. The spacing is between the two facing planes of atoms. The work of separation parts the two without letting either relax.", "free_sheet": {"structure": "1T", "lattice_A": [3.959, 3.959], "ionisation_energy_eV": 4.578, "electron_affinity_eV": 3.926}, "values": {"electron_barrier_eV": 1.009, "hole_barrier_eV": -0.358, "work_function_of_slab_underside_eV": 5.636, "vacuum_level_change_on_adding_sheet_eV": -0.731, "rigid_work_of_separation_J_per_m2": 0.33, "spacing_between_outer_planes_A": 3.36}, "cells": [{"contact_thickness": "2 layers", "contact_strains": [-0.0068, -0.0068], "area_A2": 40.71, "weight": 0.628, "values": {"electron_barrier_eV": 1.005, "hole_barrier_eV": -0.354, "work_function_of_slab_underside_eV": 5.621, "vacuum_level_change_on_adding_sheet_eV": -0.721, "rigid_work_of_separation_J_per_m2": 0.335, "spacing_between_outer_planes_A": 3.351}, "largest_force_eV_per_A": 0.027, "structure_from_learned_potential": {"cell_A": [[0.0, 6.856, 0.0], [-5.938, -3.428, 0.0], [0.0, 0.0, 29.983]], "symbols": ["Te", "Pt", "Te", "Te", "Pt", "Te", "Te", "Pt", "Te", "Se", "Se", "Se", "Se", "Ta", "Ta", "Ta", "Ta", "Se", "Se", "Se", "Se", "Se", "Se", "Se", "Se", "Ta", "Ta", "Ta", "Ta", "Se", "Se", "Se", "Se"], "positions_A": [[-6.845, 0.636, 22.983], [-6.837, 2.922, 21.559], [-4.86, 1.776, 20.129], [-2.882, 0.63, 22.982], [-2.882, 2.916, 21.559], [-0.901, 1.776, 20.13], [-4.858, 4.065, 22.981], [-4.866, 6.351, 21.56], [-2.881, 5.206, 20.17], [0.106, 3.457, 16.894], [-2.856, 1.746, 16.894], [0.105, 0.041, 16.898], [-2.857, -1.682, 16.808], [-0.88, 1.744, 15.218], [-3.877, 0.075, 15.206], [-0.824, 5.177, 15.205], [-3.882, 3.416, 15.206], [0.104, 3.453, 13.534], [-2.851, 1.749, 13.537], [0.104, 0.045, 13.532], [-2.857, -1.681, 13.574], [-4.948, -1.714, 10.334], [-1.979, 0.0, 10.334], [-4.948, 1.714, 10.334], [-1.979, 3.428, 10.334], [-0.99, 1.714, 8.674], [-3.959, 0.0, 8.674], [-0.99, 5.142, 8.674], [-3.959, 3.428, 8.674], [-4.948, -1.714, 7.0], [-1.979, 0.0, 7.0], [-4.948, 1.714, 7.0], [-1.979, 3.428, 7.0]]}, "structure_after_dft": {"cell_A": [[0.0, 6.856, 0.0], [-5.938, -3.428, 0.0], [0.0, 0.0, 29.983]], "symbols": ["Te", "Pt", "Te", "Te", "Pt", "Te", "Te", "Pt", "Te", "Se", "Se", "Se", "Se", "Ta", "Ta", "Ta", "Ta", "Se", "Se", "Se", "Se", "Se", "Se", "Se", "Se", "Ta", "Ta", "Ta", "Ta", "Se", "Se", "Se", "Se"], "positions_A": [[-6.849, 0.623, 22.976], [-6.843, 2.91, 21.57], [-4.868, 1.766, 20.158], [-2.888, 0.62, 22.976], [-2.887, 2.905, 21.567], [-0.908, 1.764, 20.159], [-4.862, 4.053, 22.976], [-4.87, 6.338, 21.568], [-2.886, 5.195, 20.181], [0.05, 3.434, 16.846], [-2.892, 1.734, 16.846], [0.05, 0.035, 16.848], [-2.91, -1.695, 16.722], [-0.93, 1.732, 15.157], [-3.944, 0.094, 15.151], [-0.843, 5.165, 15.151], [-3.945, 3.372, 15.151], [0.048, 3.432, 13.466], [-2.892, 1.733, 13.466], [0.049, 0.036, 13.464], [-2.911, -1.695, 13.536], [-4.948, -1.714, 10.383], [-1.979, 0.0, 10.383], [-4.948, 1.714, 10.383], [-1.979, 3.428, 10.383], [-0.99, 1.714, 8.721], [-3.959, 0.0, 8.721], [-0.99, 5.142, 8.721], [-3.959, 3.428, 8.721], [-4.948, -1.714, 7.045], [-1.979, 0.0, 7.045], [-4.948, 1.714, 7.045], [-1.979, 3.428, 7.045]]}}, {"contact_thickness": "2 layers", "contact_strains": [0.0115, 0.0115], "area_A2": 95.0, "weight": 0.372, "values": {"electron_barrier_eV": 1.015, "hole_barrier_eV": -0.364, "work_function_of_slab_underside_eV": 5.662, "vacuum_level_change_on_adding_sheet_eV": -0.749, "rigid_work_of_separation_J_per_m2": 0.32, "spacing_between_outer_planes_A": 3.376}, "largest_force_eV_per_A": 0.027, "structure_from_learned_potential": {"cell_A": [[-1.979, 10.285, 0.0], [-7.917, -6.856, 0.0], [0.0, 0.0, 29.931]], "symbols": ["Te", "Pt", "Te", "Te", "Pt", "Te", "Te", "Pt", "Te", "Te", "Pt", "Te", "Te", "Pt", "Te", "Te", "Pt", "Te", "Te", "Pt", "Te", "Se", "Se", "Se", "Se", "Se", "Se", "Se", "Se", "Se", "Ta", "Ta", "Ta", "Ta", "Ta", "Ta", "Ta", "Ta", "Ta", "Se", "Se", "Se", "Se", "Se", "Se", "Se", "Se", "Se", "Se", "Se", "Se", "Se", "Se", "Se", "Se", "Se", "Se", "Ta", "Ta", "Ta", "Ta", "Ta", "Ta", "Ta", "Ta", "Ta", "Se", "Se", "Se", "Se", "Se", "Se", "Se", "Se", "Se"], "positions_A": [[-14.462, -4.393, 22.876], [-14.457, -2.099, 21.475], [-12.482, -3.259, 20.059], [-16.432, -0.956, 22.902], [-16.435, 1.336, 21.49], [-14.446, 0.203, 20.071], [-12.486, -0.97, 22.928], [-12.482, 1.324, 21.519], [-10.534, 0.186, 20.067], [-14.463, 2.476, 22.931], [-14.459, 4.745, 21.472], [-12.467, 3.582, 20.074], [-8.53, -0.951, 22.894], [-8.526, 1.328, 21.458], [-6.546, 0.18, 20.048], [-10.488, 2.469, 22.913], [-10.492, 4.75, 21.48], [-8.508, 3.621, 20.048], [-12.48, 5.889, 22.894], [-12.492, 8.182, 21.484], [-10.496, 7.047, 20.097], [-1.286, 6.874, 16.81], [-3.933, 4.616, 16.803], [-0.651, 3.451, 16.754], [-6.586, 2.315, 16.842], [-3.297, 1.19, 16.808], [-0.009, 0.025, 16.815], [-5.92, -1.133, 16.818], [-4.606, 8.027, 16.843], [-7.258, 5.729, 16.819], [-1.975, 4.999, 15.145], [-4.626, 2.7, 15.174], [-1.323, 1.526, 15.148], [-7.227, 0.412, 15.177], [-3.94, -0.75, 15.178], [-2.645, 8.396, 15.179], [-6.559, -3.023, 15.154], [-5.27, 6.141, 15.178], [-7.907, 3.823, 15.18], [-1.298, 6.897, 13.526], [-3.96, 4.604, 13.526], [-0.646, 3.452, 13.516], [-6.591, 2.315, 13.528], [-3.306, 1.17, 13.527], [0.013, 0.013, 13.528], [-5.919, -1.109, 13.526], [-4.608, 8.027, 13.528], [-7.243, 5.727, 13.528], [-7.917, -1.524, 10.29], [-2.639, 3.047, 10.29], [-7.257, -4.952, 10.29], [-5.278, 0.762, 10.29], [-1.979, -0.381, 10.29], [-8.577, 1.905, 10.29], [-4.618, -2.666, 10.29], [-3.299, 6.476, 10.29], [-5.938, 4.19, 10.29], [-1.979, 4.952, 8.654], [-4.618, 2.666, 8.654], [-1.32, 1.524, 8.654], [-7.257, 0.381, 8.654], [-3.959, -0.762, 8.654], [-2.639, 8.38, 8.654], [-6.598, -3.047, 8.654], [-5.278, 6.095, 8.654], [-7.917, 3.809, 8.654], [-7.917, -1.524, 7.0], [-2.639, 3.047, 7.0], [-7.257, -4.952, 7.0], [-5.278, 0.762, 7.0], [-1.979, -0.381, 7.0], [-8.577, 1.905, 7.0], [-4.618, -2.666, 7.0], [-3.299, 6.476, 7.0], [-5.938, 4.19, 7.0]]}, "structure_after_dft": {"cell_A": [[-1.979, 10.285, 0.0], [-7.917, -6.856, 0.0], [0.0, 0.0, 29.931]], "symbols": ["Te", "Pt", "Te", "Te", "Pt", "Te", "Te", "Pt", "Te", "Te", "Pt", "Te", "Te", "Pt", "Te", "Te", "Pt", "Te", "Te", "Pt", "Te", "Se", "Se", "Se", "Se", "Se", "Se", "Se", "Se", "Se", "Ta", "Ta", "Ta", "Ta", "Ta", "Ta", "Ta", "Ta", "Ta", "Se", "Se", "Se", "Se", "Se", "Se", "Se", "Se", "Se", "Se", "Se", "Se", "Se", "Se", "Se", "Se", "Se", "Se", "Ta", "Ta", "Ta", "Ta", "Ta", "Ta", "Ta", "Ta", "Ta", "Se", "Se", "Se", "Se", "Se", "Se", "Se", "Se", "Se"], "positions_A": [[-14.469, -4.401, 22.909], [-14.465, -2.11, 21.517], [-12.496, -3.268, 20.111], [-16.447, -0.966, 22.918], [-16.445, 1.323, 21.517], [-14.453, 0.189, 20.122], [-12.488, -0.98, 22.945], [-12.49, 1.315, 21.554], [-10.539, 0.181, 20.121], [-14.477, 2.463, 22.947], [-14.468, 4.737, 21.513], [-12.483, 3.574, 20.121], [-8.537, -0.966, 22.913], [-8.534, 1.319, 21.505], [-6.555, 0.177, 20.104], [-10.5, 2.467, 22.934], [-10.504, 4.741, 21.508], [-8.516, 3.608, 20.104], [-12.486, 5.882, 22.913], [-12.497, 8.172, 21.512], [-10.508, 7.037, 20.121], [-1.299, 6.88, 16.748], [-3.96, 4.59, 16.722], [-0.659, 3.425, 16.629], [-6.599, 2.291, 16.74], [-3.324, 1.156, 16.724], [-0.004, -0.02, 16.755], [-5.922, -1.134, 16.74], [-4.611, 8.005, 16.846], [-7.244, 5.687, 16.748], [-2.012, 5.041, 15.077], [-4.62, 2.686, 15.088], [-1.331, 1.428, 15.08], [-7.26, 0.366, 15.092], [-3.883, -0.846, 15.108], [-2.724, 8.363, 15.107], [-6.497, -3.039, 15.086], [-5.252, 6.209, 15.108], [-7.951, 3.817, 15.096], [-1.311, 6.895, 13.435], [-3.978, 4.587, 13.45], [-0.656, 3.428, 13.486], [-6.602, 2.291, 13.455], [-3.324, 1.137, 13.454], [0.009, -0.03, 13.432], [-5.916, -1.12, 13.45], [-4.613, 8.003, 13.381], [-7.231, 5.691, 13.449], [-7.917, -1.524, 10.342], [-2.639, 3.047, 10.342], [-7.257, -4.952, 10.342], [-5.278, 0.762, 10.342], [-1.979, -0.381, 10.342], [-8.577, 1.905, 10.342], [-4.618, -2.666, 10.342], [-3.299, 6.476, 10.342], [-5.938, 4.19, 10.342], [-1.979, 4.952, 8.701], [-4.618, 2.666, 8.701], [-1.32, 1.524, 8.701], [-7.257, 0.381, 8.701], [-3.959, -0.762, 8.701], [-2.639, 8.38, 8.701], [-6.598, -3.047, 8.701], [-5.278, 6.095, 8.701], [-7.917, 3.809, 8.701], [-7.917, -1.524, 7.046], [-2.639, 3.047, 7.046], [-7.257, -4.952, 7.046], [-5.278, 0.762, 7.046], [-1.979, -0.381, 7.046], [-8.577, 1.905, 7.046], [-4.618, -2.666, 7.046], [-3.299, 6.476, 7.046], [-5.938, 4.19, 7.046]]}}], "notes_on_the_results": {"notes": ["in the first cell, the contact's top layer has distorted, by up to 0.09 Å, as in a charge density wave that fits this cell or by the sheet's pull, while the slab's bottom was held flat, so the barriers and the step in the vacuum level include any change that this makes in the contact", "in the second cell, the contact's top layer has distorted, by up to 0.11 Å, as in a charge density wave that fits this cell or by the sheet's pull, while the slab's bottom was held flat, so the barriers and the step in the vacuum level include any change that this makes in the contact", "in the slab's own method the sheet's valence edge lies at +0.03 eV from the Fermi level, so with 0.1 eV of smearing holes enter that band and hold the Fermi level there; the hole barrier uses HSE06's edge with its spin–orbit shift, which lies at +0.33 eV from that one", "a negative hole barrier means that there is none, and its size is overstated, by up to 0.33 eV, since in the slab's own method, which has no spin–orbit coupling, that band begins to fill so much later"]}, "run_times": ["starting structure from the learned potential PET-MAD, 2 runs (33 to 75 atoms): 23 to 30 s each on 16 vCPUs (AMD EPYC, Intel Xeon).", "r²SCAN+rVV10 relaxation in our DFT code, 2 runs (33 to 75 atoms): 217 to 1,226 s each on 16 vCPUs (AMD EPYC).", "r²SCAN+rVV10 single point in our DFT code (33 atoms): 108 s on 16 vCPUs (AMD EPYC).", "r²SCAN+rVV10 single points on the whole and its two parts in our DFT code, 2 runs (33 to 75 atoms): 173 to 220 s each on 16 vCPUs (AMD EPYC, Intel Xeon).", "r²SCAN+rVV10 single point in our DFT code (75 atoms): 110 s on 60 vCPUs (AMD EPYC)."]}